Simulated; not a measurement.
{"formula": "Tl2YBiS4", "space_group": "P2/m", "property": "electric field gradients and quadrupole couplings", "method": {"name": "r²SCAN+rVV10", "program": "dft", "known_error": "In our tests on 74 crystals, 83 quadrupole couplings of various elements lay typically 10% from the measured ones, and within 25% four times in five, though small ones can be far off."}, "notes": ["The gradients are for atoms at rest. Vzz is the tensor's principal value of largest size. A coupling is the size of eQVzz/h, for the isotope's tabulated quadrupole moment Q (Stone, IAEA, INDC(NDS)-0833, 2021, and for Bi arXiv:2503.19488). A site's number counts its element's sites in the structure's order. The gradients are calculated with harder PAW data than usual, which can change the gradients at elements other than Bi by about a tenth.", "Spin–orbit coupling is left out, which can move the gradients at and beside Tl and Bi. In our tests it moved some heavy elements' by next to nothing, and Bi's in Bi₂Se₃ by over half.", "The remaining notes are on the crystal's structure and ground state.", "The ground state's two gaps alone don't show whether spin–orbit coupling has inverted the bands.", "Without spin–orbit coupling, the gap in r²SCAN+rVV10 of a compound of Pb, Bi or Po can be far wider than the real one, as it is in PbTe and Bi₂Te₃.", "With spin–orbit coupling a gap in r²SCAN+rVV10 is usually too narrow, unless the bands are inverted, so it needn't be nearer the real one than the gap without."], "values": {"sites": {"Tl1": {"Vzz_1e21_V_per_m2": -7.11, "asymmetry": 0.02}, "Tl2": {"Vzz_1e21_V_per_m2": -6.36, "asymmetry": 0.03}, "Y": {"Vzz_1e21_V_per_m2": 1.83, "asymmetry": 0.27}, "Bi": {"Vzz_1e21_V_per_m2": 3.68, "asymmetry": 0.04, "Vzz_axis": "at 37° to its shortest bond (to S)", "isotope": "209Bi", "quadrupole_coupling_size_MHz": 37.6, "highest_NQR_line_MHz": 6.26}, "S1": {"Vzz_1e21_V_per_m2": 5.65, "asymmetry": 0.12, "isotope": "33S", "quadrupole_coupling_size_MHz": 9.49, "highest_NQR_line_MHz": 4.76}, "S2": {"Vzz_1e21_V_per_m2": -5.78, "asymmetry": 0.01, "isotope": "33S", "quadrupole_coupling_size_MHz": 9.7, "highest_NQR_line_MHz": 4.85}}}, "structure": {"cell": {"a": 7.036, "b": 4.038, "c": 7.758, "beta": 107.4}, "sites": [["Tl", "1a", 0, 0, 0], ["Tl", "1e", 0.5, 0.5, 0], ["Y", "1f", 0, 0.5, 0.5], ["Bi", "1g", 0.5, 0, 0.5], ["S", "2m", 0.2275, 0, 0.7028], ["S", "2n", 0.2565, 0.5, 0.2921]], "relaxed_in": "r²SCAN+rVV10", "starting_structure": "a calculated one from the Alexandria database"}, "ground_state": {"method": "r²SCAN+rVV10", "program": "dft", "energy_above_hull_meV_per_atom": 0, "magnetic_order": "none"}, "notes_on_the_results": {"notes": ["By Löwdin's projections, Bi's p orbital along the axis of Vzz holds 0.70 electrons, and the two across it 0.71 each on average. These counts move charge from anions to cations, so they compare only between sites with like neighbours, and to about 0.03 electron. In our tests an imbalance of under 0.2 electron followed the gradient poorly."]}, "run_times": {"this_property": ["r²SCAN+rVV10 single point with electric field gradients (8 atoms, 200 k-points, 800 eV cutoff): 98 s on 4 vCPUs (Intel Xeon).", "r²SCAN+rVV10 single point (8 atoms, 200 k-points): 34 s on 4 vCPUs (Intel Xeon).", "Together these used 8.8 vCPU-minutes."]}}